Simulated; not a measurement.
{"material": "amorphous Si₇₂Y₂₁Al₇ oxynitride with 72% N", "nominal_atomic_percent": {"Al": 2.96, "N": 41.59, "O": 16.17, "Si": 30.41, "Y": 8.87}, "how_its_cells_were_made": "The learned potential PET-MAD-S 1.6 cooled 6 melts of about 101 atoms (starting temperature 3700 to 4200 K) at 81 to 92 K/ps, with its pressure corrected to DFT's, to 45% of their starting temperature, and then to 300 K in a few ps. VASP, in r²SCAN+rVV10 without spin, then relaxed each glass's atoms and volume at 0 K. Springs kept the hot anions from pairing. So fast a quench leaves more disorder than a real glass has, and the composition may really crystallise or unmix.", "cell": "Number 2 of 6. One cell's values scatter about the glass's.", "atoms_in_the_cell": {"Al": 3, "N": 42, "O": 15, "Si": 30, "Y": 9}, "structure": {"method": "A learned potential's quench, last relaxed in r²SCAN+rVV10 by our DFT code.", "cubic_cell_side_angstrom": 10.552, "positions_angstrom": {"Al": [[4.21, 6.22, 8.6], [4.24, 6.72, 2.57], [8.5, 8.32, 9.44]], "N": [[2.56, 3.8, 7.56], [2.56, 6.34, 9.38], [6.61, 5.81, 0.32], [0.62, 8.1, 9.93], [5.07, 5.06, 2.93], [8.37, 4.72, 8.51], [2.31, 9.16, 5.11], [8.8, 9.57, 5.79], [0.09, 3.01, 2.0], [0.53, 5.61, 0.7], [2.92, 4.16, 0.7], [5.29, 2.82, 7.38], [0.36, 3.36, 9.62], [4.44, 5.71, 6.76], [3.49, 3.61, 5.06], [4.39, 7.62, 4.2], [8.33, 1.91, 9.04], [3.66, 1.95, 9.56], [5.61, 7.42, 8.89], [3.05, 9.48, 2.44], [9.0, 6.72, 10.02], [6.95, 0.89, 3.32], [0.36, 5.71, 7.87], [4.97, 7.85, 1.2], [3.9, 8.32, 7.0], [7.94, 7.78, 3.9], [5.34, 10.32, 8.44], [8.48, 1.82, 5.54], [8.62, 4.72, 5.95], [8.7, 3.91, 0.39], [9.39, 5.53, 3.07], [9.83, 0.37, 3.33], [2.37, 6.29, 5.59], [8.83, 7.33, 6.96], [0.17, 7.71, 4.32], [9.23, 9.67, 8.47], [5.97, 3.09, 4.77], [2.42, 0.04, 7.97], [4.37, 2.25, 2.64], [9.78, 8.08, 1.83], [10.4, 3.07, 7.28], [0.99, 8.27, 7.13]], "O": [[0.75, 0.56, 1.09], [4.83, 10.33, 4.11], [4.77, 4.57, 9.13], [6.65, 6.56, 5.74], [2.65, 6.64, 1.8], [6.42, 2.37, 0.46], [6.57, 8.89, 6.67], [3.83, 1.16, 5.86], [8.24, 3.33, 3.38], [3.4, 9.99, 10.39], [5.39, 10.43, 1.54], [0.02, 3.37, 4.62], [7.25, 8.68, 0.08], [0.33, 0.55, 5.83], [8.75, 1.16, 1.02]], "Si": [[9.34, 3.18, 8.71], [9.47, 3.27, 5.86], [10.1, 1.33, 1.96], [7.37, 2.19, 4.22], [9.25, 5.7, 7.27], [2.27, 5.69, 0.54], [4.06, 3.19, 8.51], [4.16, 9.36, 1.18], [10.43, 4.05, 0.58], [0.99, 4.13, 8.2], [10.28, 7.12, 0.49], [2.5, 9.33, 6.85], [9.49, 7.19, 3.32], [5.31, 0.82, 2.91], [8.06, 5.34, 10.16], [4.72, 2.48, 5.86], [5.36, 8.75, 7.82], [3.7, 9.18, 4.0], [7.94, 2.31, 0.11], [1.35, 7.62, 5.41], [4.01, 7.07, 5.76], [3.86, 0.34, 9.02], [1.18, 7.07, 8.66], [9.81, 3.95, 3.25], [9.71, 8.82, 7.05], [3.08, 4.84, 6.19], [4.59, 3.63, 3.67], [9.5, 0.39, 5.02], [6.1, 7.41, 0.01], [7.64, 7.94, 5.68]], "Y": [[7.71, 9.53, 2.24], [7.2, 5.5, 3.89], [0.67, 10.26, 9.52], [1.86, 1.88, 6.15], [2.61, 2.13, 1.07], [6.49, 4.73, 7.11], [0.91, 9.28, 2.84], [5.2, 4.06, 0.79], [7.41, 0.46, 7.53]]}}, "density": {"method": "The volume that VASP's r²SCAN+rVV10 gave after the learned potential's quench.", "known_error": "It was 4% from the measured density (root mean square) in 45 oxide glasses and dense films.", "g_per_cm3": 3.61}, "thermal_conductivity": {"method": "Calculated by the harmonic theory of Allen and Feldman, in r²SCAN+rVV10 without spin, by our plane-wave PAW DFT code. That relaxed the cell's atoms again at its volume, to 0.003 eV/Å, and found its force constants by perturbation theory, at 500 eV and Γ. They were interpolated to 4×4×4 wavevectors, with the long-ranged forces of the Born charges. A mode's diffusivity sums its couplings to the others by the heat flux, and we gave that sum's delta function a Gaussian's standard deviation of 1.6 meV, which is four spacings of the lower half of the modes. The modes have Bose–Einstein statistics, and the structure is frozen at every temperature. Anharmonicity, the long free paths of sound waves, any electrons' heat and a film's interfaces are left out.", "known_error": "It usually reads low, and it failed its check on films. For about 55 bulk oxide glasses at room temperature, it gave a median 0.8 of the measured value, and 0.65 to 1.1 for eight in ten. About a quarter of those were measured as diffusivities, which we multiplied by our own heat capacities. For 19 oxide and nitride films the median was 0.8 too, but that range was 0.5 to 1.6, and it predicted the changes between one laboratory's films no better than assuming none. In–Zn and In–Ga–Zn oxides read 0.45 to 0.75, and no oxide of Hf or Zr could be checked. Other temperatures are nearly unchecked, and the cold values can be much lower still, as Si₃N₄'s was at 100 K.", "at_300_k_w_per_m_k": 0.933, "along_x_y_and_z_at_300_k_w_per_m_k": [0.889, 0.92, 0.99], "by_temperature_w_per_m_k": {"100 K": 0.384, "150 K": 0.579, "200 K": 0.73, "250 K": 0.845, "300 K": 0.933, "400 K": 1.05, "500 K": 1.13, "600 K": 1.17}}, "dielectric_response": {"method": "Perturbation theory in r²SCAN+rVV10 by our DFT code, on a shifted 2×2×2 mesh, with the ions' part from the harmonic modes at Γ. One soft mode can dominate that part in a cell.", "known_error": "These weren't themselves checked against measurements. In 356 oxide cells both constants were a median 2% above those of a method in VASP, whose static constant erred by about 25% against measured oxides. That one was 1.6 to 1.8 times too high for five of nine films with much La or Zr, and only 0.4 to 0.6 of the four highest measured constants, those of Nb₂O₅, SrTa₂O₆, LaLuO₃ and a bismuth borate.", "electronic_dielectric_constant": 4.12, "static_dielectric_constant": 13.3, "mean_born_charges_e": {"Al": 2.79, "N": -2.51, "O": -2.13, "Si": 3.2, "Y": 3.65}}, "run_times": ["r²SCAN+rVV10 relaxation, perturbation theory with a field and Allen–Feldman sums in our DFT code (99 atoms): 411 s on 16 vCPUs (AMD EPYC)."]}